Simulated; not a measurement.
{"material": "amorphous Sc₂Ti₂O₇ on 4H-SiC", "family": "amorphous insulators on GaN and silicon carbide", "design": {"channel": "4H-SiC", "host": "Ti", "guest": "Sc", "share": 0.5, "nitrogen": 0}, "what": "one cell of amorphous Sc₂Ti₂O₇", "formula": "Sc20Ti20O70", "method": "Quenched from the melt with the learned potential PET-MAD, which also gave the vibrations, and relaxed with its cell in r²SCAN (our DFT code). The gap with vibrations is from one snapshot, so its difference from the gap at rest is noisy. A gap is at Γ. It passes over one filled level for every 20 anions, and up to as many empty ones that are spread over fewer than ten atoms. The optical permittivity is from r²SCAN in VASP.", "check_against_measurements": {"summary": "Barriers for holes were compared with 18 photoemission values from three groups, mostly of simple oxides on GaN. A change of insulator within one group's values was 0.63 eV off, against 1.03 eV for predicting no change, but among the metal oxides alone it was hardly better than predicting no change. Barriers for electrons failed the same check (1.6 eV off, no better than no change), and oxynitrides, the interface's own dipole and the other properties are unchecked.", "properties": {"barrier for holes": {"bar": "missed, with an error in a change of 0.63 eV, where 0.5 was allowed and predicting no change gives 1.03", "least_change_taken_as_resolved": "0.65 eV"}}, "failed": {"barrier for electrons": "an error in a change of 1.63 eV, against a bar of 0.50 and 1.60 for predicting no change"}}, "known_limit": "Against 12 measured cases on GaN and SiC, ten of this method's conduction edges were within about 0.8 eV, as often high as low. MgO's was about 3 eV too low, and that of an oxide of Al and Ti 1.5 eV too high. So a change in the barrier for electrons between insulators was no better than predicting none.", "caveats": ["By our own rule, a cell is partly crystallised if its cations' strongest Bragg peak is over half a perfect crystal's. Glassy ones have 0.15 to 0.4 of it, and some lie between.", "The hybrid's gaps of these glasses can miss those of real films by about 2 eV either way. Silica's is 9.9 eV against a measured 8.9 (Afanas'ev and Stesmans, 2000), and MgO's barriers on GaN are 2.3 eV for holes and 0.1 for electrons, against a measured 1.2 and 2.8 (Supardan and colleagues, 2019)."], "quench_ps": 14.1, "partly_crystallised": false, "density_g_cm3": 3.386, "optical_permittivity_zz": 4.167, "gap_ev": {"r2scan": 3.385, "hse06": 4.586, "dielectric_dependent_pbe0": 5.259, "dielectric_dependent_pbe0_with_vibrations": 5.293}, "cations": {"Sc": {"anions_around": 6.3, "median_bond_angstrom": 2.143}, "Ti": {"anions_around": 5.2, "median_bond_angstrom": 1.912}}, "largest_force_left_ev_angstrom": 0.162, "structure_from_learned_potential": {"lattice_angstrom": [[11.557, 0.0, 0.0], [0.0, 11.557, 0.0], [0.0, 0.0, 11.557]], "sites_fractional": [["O", 0.6078, 0.0922, 0.5374], ["Ti", 0.674, 0.6135, 0.9539], ["O", 0.7266, 0.4875, 0.2006], ["O", 0.7056, 0.8948, 0.424], ["O", 0.5055, 0.2358, 0.7284], ["Ti", 0.5443, 0.4552, 0.4149], ["Ti", 0.862, 0.4961, 0.0815], ["Ti", 0.8163, 0.2994, 0.9213], ["Ti", 0.3616, 0.2038, 0.0202], ["O", 0.5412, 0.7473, 0.2402], ["Sc", 0.4759, 0.2293, 0.3112], ["O", 0.2221, 0.4434, 0.8802], ["O", 0.7273, 0.4632, 0.9801], ["O", 0.2096, 0.2211, 0.0685], ["O", 0.841, 0.6381, 0.3665], ["O", 0.3044, 0.3032, 0.3245], ["Sc", 0.3275, 0.326, 0.744], ["O", 0.3457, 0.6228, 0.0048], ["O", 0.3431, 0.8969, 0.2766], ["O", 0.4569, 0.8392, 0.0459], ["Sc", 0.7871, 0.5159, 0.4899], ["Sc", 0.7797, 0.9884, 0.2622], ["Sc", 0.6175, 0.3924, 0.7335], ["O", 0.4232, 0.3551, 0.0246], ["O", 0.6406, 0.5687, 0.8068], ["O", 0.5853, 0.0059, 0.84], ["O", 0.9798, 0.8007, 0.5703], ["Sc", 0.6485, 0.1044, 0.9752], ["O", 0.3394, 0.6496, 0.2368], ["O", 0.7812, 0.8169, 0.2078], ["Ti", 0.5733, 0.9851, 0.4391], ["Sc", 0.8535, 0.8029, 0.4464], ["O", 0.1414, 0.8942, 0.3987], ["O", 0.505, 0.3042, 0.4724], ["O", 0.7378, 0.9922, 0.0763], ["Ti", 0.4584, 0.1831, 0.5701], ["O", 0.8439, 0.1997, 0.3399], ["Sc", 0.6286, 0.6577, 0.6585], ["O", 0.3034, 0.6722, 0.72], ["O", 0.5867, 0.0294, 0.2767], ["Sc", 0.2978, 0.9708, 0.4355], ["O", 0.6319, 0.2643, 0.2146], ["O", 0.7752, 0.3407, 0.7822], ["O", 0.3751, 0.143, 0.1857], ["Ti", 0.2208, 0.2066, 0.2369], ["Sc", 0.2059, 0.7744, 0.2749], ["Sc", 0.9122, 0.0568, 0.0051], ["Sc", 0.0939, 0.445, 0.54], ["O", 0.9193, 0.9362, 0.361], ["O", 0.0036, 0.644, 0.7932], ["O", 0.1097, 0.6312, 0.5982], ["Ti", 0.9816, 0.2766, 0.3686], ["O", 0.4555, 0.8768, 0.4846], ["Sc", 0.4537, 0.9757, 0.1721], ["Ti", 0.0473, 0.9745, 0.2704], ["O", 0.2197, 0.4521, 0.1361], ["O", 0.6651, 0.7835, 0.9471], ["O", 0.7881, 0.6835, 0.5945], ["O", 0.8682, 0.3378, 0.139], ["O", 0.0745, 0.2804, 0.2374], ["O", 0.6071, 0.6068, 0.3976], ["O", 0.6543, 0.2738, 0.9847], ["O", 0.9115, 0.4209, 0.3681], ["Ti", 0.4447, 0.6966, 0.1182], ["Sc", 0.1654, 0.5835, 0.7733], ["O", 0.3261, 0.1839, 0.8624], ["O", 0.4426, 0.462, 0.7163], ["O", 0.472, 0.6792, 0.5795], ["O", 0.9331, 0.5055, 0.5878], ["O", 0.4173, 0.0993, 0.4226], ["Ti", 0.9949, 0.5688, 0.3183], ["O", 0.1675, 0.0852, 0.317], ["Sc", 0.5968, 0.3994, 0.0973], ["Ti", 0.1429, 0.78, 0.5185], ["O", 0.487, 0.4256, 0.2694], ["O", 0.9395, 0.0505, 0.1763], ["Ti", 0.7648, 0.3267, 0.273], ["O", 0.3826, 0.9204, 0.8343], ["O", 0.2342, 0.8823, 0.596], ["O", 0.5611, 0.5895, 0.0665], ["O", 0.0523, 0.2807, 0.5022], ["Ti", 0.3036, 0.4743, 0.0102], ["O", 0.9127, 0.8838, 0.9745], ["O", 0.315, 0.2364, 0.6048], ["Sc", 0.0501, 0.3265, 0.0641], ["O", 0.943, 0.4335, 0.9623], ["Ti", 0.5274, 0.8648, 0.8862], ["O", 0.6969, 0.3909, 0.4043], ["O", 0.1064, 0.8729, 0.1744], ["O", 0.9777, 0.215, 0.9657], ["O", 0.3903, 0.5174, 0.4572], ["O", 0.273, 0.7188, 0.4411], ["Ti", 0.4347, 0.0724, 0.7997], ["Sc", 0.6969, 0.6591, 0.2511], ["Ti", 0.9523, 0.6576, 0.6503], ["Sc", 0.4461, 0.7116, 0.3968], ["O", 0.2279, 0.4576, 0.6538], ["Sc", 0.2925, 0.4782, 0.302], ["O", 0.1327, 0.491, 0.3778], ["O", 0.6405, 0.4879, 0.5929], ["O", 0.0577, 0.7041, 0.3562], ["O", 0.4146, 0.032, 0.6537], ["O", 0.5428, 0.7863, 0.7546], ["Ti", 0.7926, 0.8293, 0.0457], ["Sc", 0.3909, 0.8331, 0.6615], ["O", 0.7971, 0.1352, 0.8996], ["O", 0.8044, 0.656, 0.0498], ["Ti", 0.3673, 0.5592, 0.6208], ["O", 0.4684, 0.0827, 0.0069], ["O", 0.9899, 0.5523, 0.1664]]}, "structure_after_r2scan": {"lattice_angstrom": [[11.506, -0.153, 0.713], [-0.153, 11.416, 0.26], [0.713, 0.26, 11.165]], "sites_fractional": [["O", 0.6021, 0.1005, 0.5241], ["Ti", 0.706, 0.63, 0.9135], ["O", 0.7468, 0.4803, 0.1807], ["O", 0.7104, 0.9028, 0.413], ["O", 0.5197, 0.2128, 0.7253], ["Ti", 0.5349, 0.4527, 0.4247], ["Ti", 0.881, 0.503, 0.0537], ["Ti", 0.8112, 0.344, 0.8664], ["Ti", 0.3844, 0.2143, 0.0326], ["O", 0.5529, 0.7561, 0.2529], ["Sc", 0.4847, 0.23, 0.3183], ["O", 0.1948, 0.4346, 0.9293], ["O", 0.7466, 0.4754, 0.9608], ["O", 0.2299, 0.2362, 0.087], ["O", 0.8466, 0.6201, 0.3336], ["O", 0.2964, 0.3044, 0.3549], ["Sc", 0.2281, 0.2879, 0.7982], ["O", 0.3802, 0.6308, 0.0126], ["O", 0.3561, 0.8951, 0.3006], ["O", 0.4826, 0.8492, 0.0578], ["Sc", 0.77, 0.5021, 0.473], ["Sc", 0.7899, 0.0041, 0.2524], ["Sc", 0.5829, 0.3777, 0.7548], ["O", 0.4397, 0.3711, 0.0186], ["O", 0.6, 0.5573, 0.8269], ["O", 0.6142, 0.0146, 0.8363], ["O", 0.9584, 0.7823, 0.5401], ["Sc", 0.6786, 0.1224, 0.9599], ["O", 0.3524, 0.6539, 0.2594], ["O", 0.7978, 0.8228, 0.1978], ["Ti", 0.5728, 0.9847, 0.4415], ["Sc", 0.8483, 0.7912, 0.4077], ["O", 0.1383, 0.879, 0.418], ["O", 0.4813, 0.3025, 0.4839], ["O", 0.7694, 0.0118, 0.0627], ["Ti", 0.4341, 0.1765, 0.587], ["O", 0.8281, 0.1792, 0.3152], ["Sc", 0.6079, 0.6441, 0.661], ["O", 0.2656, 0.6354, 0.7637], ["O", 0.5911, 0.0407, 0.2746], ["Sc", 0.2878, 0.968, 0.4544], ["O", 0.6393, 0.2647, 0.1792], ["O", 0.7716, 0.3724, 0.7261], ["O", 0.3832, 0.1524, 0.2001], ["Ti", 0.2248, 0.2172, 0.2594], ["Sc", 0.2158, 0.7772, 0.2873], ["Sc", 0.9581, 0.0838, 0.9724], ["Sc", 0.0636, 0.4181, 0.5501], ["O", 0.928, 0.9405, 0.3375], ["O", 0.814, 0.6669, 0.7849], ["O", 0.0553, 0.6557, 0.6819], ["Ti", 0.9576, 0.2557, 0.3718], ["O", 0.4506, 0.8691, 0.504], ["Sc", 0.4669, 0.9823, 0.1779], ["Ti", 0.068, 0.9867, 0.2517], ["O", 0.2497, 0.4624, 0.1575], ["O", 0.6909, 0.7987, 0.945], ["O", 0.7609, 0.6722, 0.5541], ["O", 0.8866, 0.3298, 0.101], ["O", 0.0741, 0.2816, 0.2476], ["O", 0.6097, 0.6004, 0.3937], ["O", 0.6469, 0.2965, 0.9245], ["O", 0.8976, 0.3995, 0.3538], ["Ti", 0.4696, 0.7008, 0.1301], ["Sc", 0.1112, 0.5488, 0.8121], ["O", 0.3369, 0.1748, 0.887], ["O", 0.3973, 0.4286, 0.7514], ["O", 0.4477, 0.6674, 0.6092], ["O", 0.92, 0.514, 0.5621], ["O", 0.4074, 0.0984, 0.4387], ["Ti", 0.0034, 0.5527, 0.2933], ["O", 0.1662, 0.0841, 0.338], ["Sc", 0.6006, 0.4159, 0.0855], ["Ti", 0.133, 0.7754, 0.5566], ["O", 0.4903, 0.4235, 0.2703], ["O", 0.9898, 0.0714, 0.1427], ["Ti", 0.7675, 0.3205, 0.2462], ["O", 0.4037, 0.9122, 0.863], ["O", 0.2276, 0.8756, 0.6244], ["O", 0.5948, 0.6048, 0.0829], ["O", 0.0087, 0.2609, 0.5148], ["Ti", 0.3201, 0.4866, 0.0119], ["O", 0.9469, 0.9086, 0.9475], ["O", 0.2888, 0.2158, 0.6489], ["Sc", 0.0757, 0.3283, 0.0566], ["O", 0.9578, 0.4565, 0.8996], ["Ti", 0.554, 0.8678, 0.8848], ["O", 0.6815, 0.3745, 0.3863], ["O", 0.1581, 0.8916, 0.1682], ["O", 0.0822, 0.2203, 0.9144], ["O", 0.3817, 0.5149, 0.4763], ["O", 0.2469, 0.6975, 0.472], ["Ti", 0.4547, 0.0747, 0.8162], ["Sc", 0.7036, 0.657, 0.2256], ["Ti", 0.9013, 0.6565, 0.6381], ["Sc", 0.442, 0.709, 0.4152], ["O", 0.1731, 0.4389, 0.6828], ["Sc", 0.2972, 0.4816, 0.3244], ["O", 0.1204, 0.4863, 0.3881], ["O", 0.6104, 0.4746, 0.5936], ["O", 0.0597, 0.6933, 0.2945], ["O", 0.4133, 0.0223, 0.6756], ["O", 0.5596, 0.7929, 0.7463], ["Ti", 0.8203, 0.8433, 0.0293], ["Sc", 0.3888, 0.8348, 0.6904], ["O", 0.8412, 0.1843, 0.8889], ["O", 0.8332, 0.6638, 0.0377], ["Ti", 0.339, 0.5368, 0.6575], ["O", 0.4958, 0.096, 0.0109], ["O", 0.0151, 0.5176, 0.1314]]}, "run_times": ["r²SCAN and HSE06 on the channel's crystal in our DFT code (8 atoms): 8 s on 16 vCPUs (Intel Xeon).", "melt, quench and vibrations of the glass with PET-MAD, 6 runs (110 atoms): 2,311 to 3,301 s each on 4 vCPUs (AMD EPYC).", "r²SCAN relaxation of the glass in our DFT code, 6 runs (110 atoms): 186 to 826 s each on 16 vCPUs (AMD EPYC, Intel Xeon).", "levels of the glass in our DFT code, once with HSE06 and twice with dielectric-dependent PBE0, 6 runs (110 atoms): 238 to 871 s each on 16 vCPUs (AMD EPYC, Intel Xeon).", "melt and quench of the insulator on the channel with PET-MAD, 10 runs (279 atoms): 849 to 1,661 s each on 16 vCPUs (AMD EPYC, Intel Xeon).", "r²SCAN relaxation of the stack in our DFT code, 10 runs (375 atoms): 186 to 400 s each on 16 vCPUs (AMD EPYC, Intel Xeon)."]}